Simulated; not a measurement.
{"formula": "Ca3(BH4)3(BO3)", "space_group": "Cmc2_1", "property": "relaxed structure and formation energy", "method": {"name": "r²SCAN", "program": "dft", "known_error": "On compounds other than oxides and halides in our tests, it missed measured formation enthalpies by 0.06 eV per atom and volumes by 1.6% on average. Its competing phases and elements may have used one too. Put on one zero, their energies agreed within 0.13 meV per atom in nine of ten, but about one magnetic run in fifty ended in another state."}, "notes": ["A learned potential took the relaxation's first steps, and DFT finished it. No distortion of lower symmetry was looked for, except any that an order of spins or orbitals brings, so the crystal may be unstable against one.", "The hull is built from a list of measured and predicted phases of these elements, in the same method. Most of those were relaxed by a learned potential and then loosely by DFT, which in a few left the potential's cell as it was.", "The formation energy leaves out zero-point energy, which matters with so much hydrogen.", "A label such as Ca1 counts that element's sites, in the structure's order.", "The formation energy is relative to fcc Ca, H₂ molecules, α-rhombohedral B and O₂ molecules.", "Our list of phases has no other structure of this formula, so none was compared.", "The gap in r²SCAN is typically 20 to 30% too narrow, by our tests."], "structure": {"cell": {"a": 8.937, "b": 7.999, "c": 11.748}, "sites": [["Ca", "4a", 0, 0.0793, 0], ["Ca", "8b", 0.2318, 0.2217, 0.2684], ["H", "4a", 0, 0.3508, 0.7928], ["H", "4a", 0, 0.4105, 0.3339], ["H", "8b", 0.1088, 0.4879, 0.1932], ["H", "8b", 0.1245, 0.2405, 0.4523], ["H", "8b", 0.1623, 0.3356, 0.979], ["H", "8b", 0.1799, 0.1238, 0.5945], ["H", "8b", 0.2442, 0.3575, 0.5643], ["B", "4a", 0, -0.001, 0.7758], ["B", "4a", 0, 0.4931, 0.754], ["B", "8b", 0.2235, 0.2213, 0.5216], ["O", "4a", 0, 0.1233, 0.1932], ["O", "8b", 0.1329, 0.0485, 0.8241]], "relaxed_in": "r²SCAN", "before_relaxation": {"source": "a calculated one from the Materials Project", "space_group": "Cmc2_1", "cell": {"a": 9.036, "b": 8.098, "c": 11.87}, "sites": [["Ca", "4a", 0, 0.0772, 0], ["Ca", "8b", 0.2303, 0.2216, 0.2704], ["H", "4a", 0, 0.3574, 0.8039], ["H", "4a", 0, 0.4027, 0.3351], ["H", "8b", 0.1081, 0.4907, 0.1983], ["H", "8b", 0.1235, 0.2335, 0.4564], ["H", "8b", 0.1609, 0.3308, 0.9779], ["H", "8b", 0.1902, 0.1185, 0.5957], ["H", "8b", 0.2418, 0.3554, 0.5658], ["B", "4a", 0, 0.0013, 0.7751], ["B", "4a", 0, 0.4946, 0.7595], ["B", "8b", 0.2255, 0.2191, 0.5233], ["O", "4a", 0, 0.1206, 0.1925], ["O", "8b", 0.1325, 0.0501, 0.8235]]}}, "values": {"formation_energy_eV_per_atom": -1.092, "energy_above_hull_meV_per_atom": 0, "cohesive_energy_eV_per_atom": 4.16, "band_gap_eV": 5.22, "gap_is_direct": true, "least_direct_gap_eV": 5.22, "density_g_per_cm3": 1.77, "volume_Å3_per_atom": 9.54, "magnetic_order": "none", "dimensions_of_bonding": 3, "is_polar": true, "nearest_neighbours_Å": {"H–B": 1.21, "B–O": 1.37, "Ca–O": 2.3}, "neighbours": {"Ca1 and Ca2": "3 O at 2.30 to 2.43 Å and 8 H at 2.37 to 2.85 Å", "H1, H2, H3, H5, H6 and H7": "1 B at 1.21 to 1.23 Å and 2 Ca at 2.46 to 2.69 Å", "H4": "1 B at 1.21 Å and 2 Ca at 2.37 and 2.85 Å", "B1": "3 O (2 at 1.37 and 1 at 1.38 Å)", "B2 and B3": "4 H at 1.21 to 1.23 Å", "O1 and O2": "1 B at 1.37 to 1.38 Å and 3 Ca at 2.30 to 2.43 Å"}, "shortest_distances_of_other_pairs_Å": {"Ca–B": 2.71, "Ca–Ca": 3.94}, "lowest_mixture_of_other_formulas": [{"formula": "Ca(BH4)2", "space_group": "Fddd", "share_of_atoms": 0.75, "formation_energy_eV_per_atom": -0.404, "structure_is_from": "the Materials Project"}, {"formula": "Ca3(BO3)2", "space_group": "R-3c", "share_of_atoms": 0.25, "formation_energy_eV_per_atom": -3.146, "structure_is_from": "the Materials Project"}], "energy_above_that_mixture_meV_per_atom": -2}, "measured": ["Measured: volume 9.69 Å³/atom (298 K, diffraction)."], "notes_on_the_results": {"notes": ["Through its 8 H and 3 O, each Ca shares edges with 6 Ca and 5 B, and corners with 2 Ca and 1 B. Through its 3 O, B1 shares edges with 3 Ca, and corners with 3 Ca. Through their 4 H, B2 and B3 each share edges with 4 Ca.", "The relaxed crystal is itself among the listed phases, one from the Materials Project, and the Materials Project or the COD lists a sample in its space group.", "No moments survive from a start with parallel spins.", "The band gap is direct, at Γ."]}, "run_times": {"relaxation_and_ground_state": ["The learned potential PET-MAD, first guess at the structure, which DFT may not use (44 atoms): 23 s on 4 vCPUs (AMD EPYC).", "r²SCAN single point, 2 runs (44 atoms): 14 s (32 k-points, spin-polarised) and 20 s (100 k-points) on 16 vCPUs (AMD EPYC).", "r²SCAN relaxation (44 atoms, 32 k-points, 5 steps): 14 s on 16 vCPUs (AMD EPYC).", "r²SCAN single point with band energies, 2 runs (44 atoms, 32 k-points): 9 s (bands at 4 k-points) and 23 s (bands at 54 k-points) on 16 vCPUs (AMD EPYC).", "Together these used 23 vCPU-minutes."]}}